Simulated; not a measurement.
{"formula": "YZn", "space_group": "Pm-3m", "property": "surface energy and work function", "of": {"face": "(1 1 1)", "termination": "half a plane of Zn, with Y at 1.03 Å beneath it as cut"}, "method": {"name": "r²SCAN on a slab", "program": "dft", "known_error": "In our r²SCAN tests, work functions were 0.2 eV too low on average and up to 0.7 (37 faces of 16 crystals), and five elements' mean surface energies within 21% of measurement; compounds' are untested."}, "notes": ["The surface stress is rough: in our test on one face of a metal, it went from 0.8 to 1.9 N/m with the mesh and the thickness.", "The cut leaves half of one plane on each side, and a face that ends in a whole plane can have very different values.", "The cut breaks 27.2 Y–Zn (3.09 Å) and 13.6 Y–Y (3.57 Å) bonds per nm², for the two new faces together.", "The slab is bare and stoichiometric. A learned potential (PET-OMat) chose its cut and starting positions, from which r²SCAN relaxed it. A reconstruction may have been missed, and no other thickness was tried."], "structure": {"cell": {"a": 3.566}, "sites": [["Y", "1a", 0, 0, 0], ["Zn", "1b", 0.5, 0.5, 0.5]], "relaxed_in": "r²SCAN", "starting_structure": "a measured one from the Crystallography Open Database", "slab": {"atoms": 32, "thickness_A": 16.5, "surface_cell": {"a": 5.04, "b": 8.74, "gamma": 90.0}}}, "values": {"surface_energy_J_per_m2": 1.29, "work_function_eV": 3.21, "tensile_surface_stress_averaged_over_directions_N_per_m": 1.4, "outer_atoms_move_out_from_slab_middle_A": {"Zn": -0.37}}, "ground_state": {"method": "r²SCAN", "program": "dft", "energy_above_hull_meV_per_atom": 0, "magnetic_order": "none"}, "notes_on_the_results": {"notes": ["Another cut of this face gives 1.31 J/m², as the mean of its two sides."]}, "run_times": {"this_property": ["The learned potential PET-OMat, first guess at the structure, which DFT may not use (2 atoms): 10 s on 4 vCPUs (AMD EPYC).", "The learned potential PET-OMat, screening and relaxations of candidate slabs, 3 runs (at most 112 atoms): from 15 s (1 face) to 38 s (7 faces) on 16 vCPUs, summing to 70 s.", "r²SCAN relaxation in a fixed cell, 3 runs (cell with vacuum): from 16 s (16 atoms, 64 k-points, 4 steps) to 52 s (32 atoms, 40 k-points, 5 steps) on 16 vCPUs (AMD EPYC), summing to 85 s.", "r²SCAN relaxation in a fixed cell (8 atoms, 121 k-points, cell with vacuum, 4 steps): 16 s on 4 vCPUs (AMD EPYC).", "r²SCAN single point, 3 runs (cell with vacuum): from 13 s (12 atoms, 176 k-points) to 32 s (32 atoms, 77 k-points) on 16 vCPUs (AMD EPYC), summing to 62 s.", "r²SCAN single point, 5 runs: from 11 s (2 atoms, 4,864 k-points) to 30 s (4 atoms, 2,464 k-points) on 4 vCPUs (AMD EPYC), summing to 94 s.", "Together these used 66 vCPU-minutes.", "These runs were for 4 cuts of its faces together."]}}